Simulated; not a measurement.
{"formula": "Cs2CeAs2O6", "space_group": "C2/m", "property": "relaxed structure and formation energy", "method": {"name": "r²SCAN+rVV10", "program": "dft", "known_error": "On layered crystals in our tests, it missed measured formation enthalpies by 0.08 eV per atom and volumes by 1.9% on average. Its competing phases and elements may have used any of our builds. Put on one zero, their energies agreed within 0.13 meV per atom in nine of ten, but about one magnetic run in fifty ended in another state."}, "notes": ["The hull is built from a list of measured and predicted phases of these elements, in the same method. Most of those were relaxed by a learned potential and then loosely by DFT, which in a few left the potential's cell as it was.", "A label such as O1 counts that element's sites, in the structure's order.", "The formation energy is relative to bcc Cs, fcc Ce, grey As and O₂ molecules.", "Our list of phases has no other structure of this formula, so none was compared.", "The gap in r²SCAN+rVV10 is typically 20 to 30% too narrow, by our tests."], "values": {"formation_energy_eV_per_atom": -2.189, "energy_above_hull_meV_per_atom": 55, "cohesive_energy_eV_per_atom": 4.84, "band_gap_eV": 1.33, "gap_is_direct": true, "least_direct_gap_eV": 1.33, "density_g_per_cm3": 4.77, "volume_Å3_per_atom": 20.63, "magnetic_order": "none", "dimensions_of_bonding": 2, "is_polar": false, "nearest_neighbours_Å": {"As–O": 1.77, "Ce–O": 2.25, "Cs–O": 3.07}, "neighbours": {"Cs": "9 O at 3.07 to 3.32 Å and 3 As (1 at 3.50 and 2 at 3.53 Å) [1 more As at 3.71 Å]", "Ce": "6 O (4 at 2.25 and 2 at 2.27 Å) [CeO₆ octahedron, angles 84 to 96°]", "As": "3 O at 1.77 Å and 3 Cs (1 at 3.50 and 2 at 3.53 Å)", "O1": "1 As at 1.77 Å, 1 Ce at 2.27 Å and 3 Cs (2 at 3.10 and 1 at 3.29 Å)", "O2": "1 As at 1.77 Å, 1 Ce at 2.25 Å and 3 Cs (1 at 3.07, 1 at 3.13 and 1 at 3.32 Å)"}, "shortest_distances_of_other_pairs_Å": {"Cs–Ce": 3.9, "Cs–Cs": 3.96}, "lowest_mixture_of_other_formulas": [{"formula": "CsAsO2", "space_group": "Pbcm", "share_of_atoms": 0.727, "formation_energy_eV_per_atom": -1.671, "structure_is_by_analogy": true}, {"formula": "CeO2", "space_group": "Fm-3m", "share_of_atoms": 0.273, "formation_energy_eV_per_atom": -3.771, "structure_is_from": "the Materials Project"}], "energy_above_that_mixture_meV_per_atom": 55}, "structure": {"cell": {"a": 10.564, "b": 6.07, "c": 8.941, "beta": 127.65}, "sites": [["Cs", "4i", 0.2091, 0, 0.7548], ["Ce", "2a", 0, 0, 0], ["As", "4i", 0.4774, 0, 0.2785], ["O", "4i", 0.269, 0, 0.1614], ["O", "8j", 0.004, 0.2737, 0.8324]], "relaxed_in": "r²SCAN+rVV10", "before_relaxation": {"source": "a calculated one from the Alexandria database", "space_group": "C2/m", "cell": {"a": 10.69, "b": 6.158, "c": 9.29, "beta": 122.16}, "sites": [["Cs", "4i", 0.2259, 0, 0.7661], ["Ce", "2a", 0, 0, 0], ["As", "4i", 0.4505, 0, 0.2531], ["O", "4i", 0.2521, 0, 0.1502], ["O", "8j", 0.0188, 0.2715, 0.8464]]}}, "notes_on_the_results": {"notes": ["DFT reaches this structure both by itself and after a learned potential has taken the relaxation's first steps. No distortion of lower symmetry was looked for, except any that an order of spins or orbitals brings, so the crystal may be unstable against one.", "Through its 6 O, Ce shares corners with 6 As. Through its 3 O, As shares corners with 3 Ce. That count leaves out Cs.", "The strongest bonds, judged by their lengths, form layers, and the shortest contact between those is As–As at 3.69 Å.", "No moments survive from a start with parallel spins.", "The band gap is direct, at the zone-boundary point k = (1, 0, −1). The conduction bands are as low at the zone-boundary point k = (0.5, 0.5, 0), to within 0.01 eV. Here k is in the reciprocal axes of the conventional cell."]}, "run_times": {"relaxation_and_ground_state": ["The learned potential PET-MAD, first guess at the structure, which DFT may not use (11 atoms): 19 s on 4 vCPUs (AMD EPYC).", "r²SCAN+rVV10 single point, 2 runs (11 atoms, spin-polarised): 17 s (48 k-points) and 23 s (45 k-points) on 4 vCPUs (Intel Xeon).", "r²SCAN+rVV10 single point (11 atoms, 180 k-points): 12 s on 16 vCPUs (Intel Xeon).", "r²SCAN+rVV10 relaxation, 3 runs (11 atoms): from 7 s (36 k-points, 2 steps) to 16 s (48 k-points, 7 steps) on 16 vCPUs (Intel Xeon), summing to 35 s.", "r²SCAN+rVV10 single point with band energies (11 atoms, 48 k-points, bands at 107 k-points): 9 s on 16 vCPUs (Intel Xeon).", "r²SCAN+rVV10 single point with band energies (11 atoms, 48 k-points, bands at 29 k-points): 20 s on 4 vCPUs (Intel Xeon).", "Together these used 20 vCPU-minutes."]}}